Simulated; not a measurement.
{"material": "amorphous Sc₀.₉Al₀.₁O₁.₅ on monolayer WSe₂", "family": "amorphous insulators on monolayer channels", "design": {"channel": "WSe2", "host": "Sc", "guest": "Al", "share": 0.1, "nitrogen": 0}, "what": "band alignment of amorphous Sc₀.₉Al₀.₁O₁.₅ and monolayer WSe₂, as the mean of 14 stacks", "method": "A stack is periodic, with one perfect trigonal prismatic sheet of 12 formula units between the two faces of a film of the insulator. The film was melted and quenched alone by the learned potential PET-MAD, with every mass set to 25 u, and four hydrogens on each face, which extra anions balance (two H₂O in an oxide). Restraints kept it within 21 Å, the anions apart, and each hydrogen on an anion near its face. That potential, with D3's dispersion, laid the sheet on the film and set the stack's height. Then r²SCAN+rVV10 relaxed its atoms for up to about eight steps at Γ, and r²SCAN at one other k-point lined up the sheet and the film's middle by the potentials at their atoms. The insulator's edges are medians over 6 cells of the glass alone, which PET-MAD quenched and r²SCAN relaxed. They are from PBE0 with 1/ε∞ of exact exchange, in one snapshot of PET-MAD's zero-point and 300 K vibrations. The sheet is cut from the 2H crystal, as r²SCAN+rVV10 relaxes that. Its edges are the free sheet's in HSE06, each moved as spin–orbit coupling moves r²SCAN's. The code is our DFT code, but for the crystal, the spin–orbit shifts and the glass's ε∞, which are VASP's. VASP is version 6.6.1, in our patched build r9 for the channel, and our patched build r10 for the permittivity. Stacks and cells of the glass are tested by their structures, with limits of our own, and those that fail are left out of the means. A stack fails if its film flew apart in the melt, if its film is polarised, if it holds a molecule of N₂, or if it partly crystallised. A cell of the glass fails for either of the last two reasons, and also counts as partly crystallised if neighbouring cations' bond-order vectors q₆ overlap by over 0.5 on average. One with a bond between two anions is also run in r²SCAN on 2×2×2 k-points, and fails unless it has a gap of at least 0.5 eV there. Any that fail several tests are counted under only one. The method's own check against measurements was made without these tests. A film counts as polarised if its ions' formal charges, such as −2 for O, add up to a dipole of over 15 e Å, or if its potential varies by over 1 eV with depth. That potential is r²SCAN's at the atoms, less the bulk glass's, averaged over each of six layers 3 Å deep, and without the part that the two surfaces share in the median of this design's films. PET-MAD gives forces in two ways, as the gradient of its energy and by a quicker direct prediction, which needn't agree with it. The glass alone was quenched with the gradient. The stacks, and the glasses in the method's own check against measurements, were quenched with the direct forces. The optical permittivity is from r²SCAN in VASP.", "check_against_measurements": {"summary": "This method failed its check, against 20 barriers for holes by photoemission on MoS₂ and WS₂ of one or more layers. A change of insulator was 1.31 eV off (root mean square), where 0.5 was allowed and predicting no change gives 1.28. The values were 1.0 eV off, and the worst, one each of TiO₂ and ZnO, 2.5 eV. Three changes of channel on silica were 0.95 eV off, against 0.57. Six conduction edges by internal photoemission were from 0.4 eV too low to 1.4 eV too high. These figures are from before hydrogen was tethered to the anions in the melt. The channel's gap, which the barrier for electrons subtracts, is unchecked, as are the density, the permittivity and the bonds.", "properties": {}}, "caveats": ["A stack has a gap if r²SCAN gives it over 0.3 eV at its one k-point. The others are averaged in, and the mean is unsound if they are the majority.", "By our own rule, a cell is partly crystallised if its cations' strongest Bragg peak is over half a perfect crystal's. Glassy ones have 0.15 to 0.4 of it, and some lie between.", "The hybrid's gaps of these glasses can miss those of real films by about 2 eV either way. Silica's is 9.9 eV against a measured 8.9 (Afanas'ev and Stesmans, 2000).", "The quick quench leaves defects in some films, such as molecules of water, or silicon with under four anions."], "caution": "Some of these results are doubtful; see the notes after them.", "percent_of_stacks_with_a_gap": 100.0, "channel_gap_ev": 1.763, "values": {"electron_barrier_ev": 2.084, "hole_barrier_ev": 2.055, "insulator_gap_ev": 5.902, "density_g_cm3": 3.614, "optical_permittivity": 4.056}, "standard_errors_of_sampling": {"electron_barrier_ev": 0.086, "hole_barrier_ev": 0.079, "insulator_gap_ev": 0.087, "density_g_cm3": 0.031, "optical_permittivity": 0.038}, "standard_deviation_between_stacks_ev": 0.225, "with_the_glass_edges_from": {"r2scan": {"electron_barrier_ev": 1.38, "hole_barrier_ev": 1.214}, "hse06": {"electron_barrier_ev": 1.886, "hole_barrier_ev": 1.895}, "dielectric_dependent_pbe0_at_rest": {"electron_barrier_ev": 2.248, "hole_barrier_ev": 2.254}}, "tests_of_the_structures": {"stacks": {"calculated": 16, "passed": 14, "polarised": 2}, "cells_of_the_glass": {"calculated": 6, "passed": 6}}, "estimate_for_four_sheets": {"how": "No such stack was calculated. Four free sheets' edges are placed by the potentials at their outermost sheet's atoms, in the monolayer's line-up. They are from a 6×6 k-mesh, which can widen the gap by about 0.1 eV.", "electron_barrier_ev": 2.2, "hole_barrier_ev": 2.112, "channel_gap_ev": 1.59}, "definitions": "The barrier for holes is the channel's valence edge less the insulator's, and that for electrons is the insulator's conduction edge less the channel's. By our own rule, the glass's valence edge passes over one filled level for every 20 anions, which in oxides usually puts it 0.2 to 0.7 eV under the highest, and with nitrogen can put it further. Its conduction edge passes over up to as many empty levels that are spread over fewer than ten atoms.", "notes_on_the_results": {"caveats": ["The barriers rest on the dipoles of the film's faces, which the potential and the assumed amount of hydrogen set, and the standard errors leave that out. The potential feels no long-range field, and nothing keeps a film unpolarised. So a stack's barriers are for the film's middle, between faces whose own can differ by up to 1 eV in the stacks that count. An insulator that is grown on a sheet may meet it quite differently, and its screening of the sheet's gap isn't included."]}, "run_times": ["r²SCAN and HSE06 on the channel in our DFT code, 2 runs (3 to 12 atoms): 24 to 45 s each on 16 vCPUs (AMD EPYC, Intel Xeon).", "melt and quench of the film with PET-MAD, 16 runs (137 atoms): 1,445 to 3,512 s each on 4 vCPUs (AMD EPYC).", "relaxation of the sheet on the film with PET-MAD and D3, 16 runs (173 atoms): 386 to 1,202 s each on 4 vCPUs (AMD EPYC).", "r²SCAN+rVV10 relaxation of the stack in our DFT code, 16 runs (173 atoms): 85 to 208 s each on 16 vCPUs (AMD EPYC, Intel Xeon).", "melt, quench and vibrations of the glass with PET-MAD, on its energy's gradient, 6 runs (105 atoms): 2,249 to 2,988 s each on 4 vCPUs (Intel Xeon).", "r²SCAN relaxation of the glass in our DFT code, 6 runs (105 atoms): 82 to 464 s each on 16 vCPUs (AMD EPYC, Intel Xeon).", "levels of the glass in our DFT code, once with HSE06 and twice with dielectric-dependent PBE0, 6 runs (105 atoms): 220 to 344 s each on 16 vCPUs (AMD EPYC)."]}